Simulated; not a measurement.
{"formula": "AuF2", "space_group": "Cmce", "property": "phonon spectrum", "method": {"name": "harmonic phonons by finite displacements in r²SCAN+rVV10", "program": "The DFT code for the forces and phonopy 4.13 for the interpolation, with our own scripts for the force constants and sums", "known_error": "In our tests of r²SCAN on magnetic insulators, mostly with a U, the highest optical frequency at Γ, without any longitudinal shift, was typically 1% from the measured one and at worst 35% (17 crystals), and the entropy, which lacks the spins' part, up to 22% too low (4)."}, "notes": ["The force constants are from frozen waves at 6 distinct wavevectors, on a superlattice that is at least 8 Å across.", "The LO–TO splitting is from Born charges and ε∞ found by perturbation theory with PBEsol+U, on the crystal as relaxed in PBEsol+U, with a U of 2.5 eV on Au, so the longitudinal modes and the highest frequency are less sure than the rest.", "The optical frequencies at Γ are without the shift of the longitudinal modes.", "The sums over the modes are given whether or not the crystal survives to each temperature, and leave out anharmonicity, thermal expansion and the spins' part.", "An instability between the calculated wavevectors could be missed, as could a weak one to a uniform strain.", "The Debye temperature is that of a Debye spectrum with the same mean frequency, and can lie far from the usual one, which rests on the sound waves.", "The dispersion's lines are in the reciprocal axes of the conventional cell, and run from Γ up to the wave that doubles the primitive cell. A point with * is interpolated, which is least sure for the lowest branches, and can make a real mode imaginary. At ζ = 0 the longitudinal modes have their shift for that direction. On a superlattice under 10 Å across, a low mode with * can be off by half or more, as one was in our test of HfVGe. Here the interpolation may well make the lowest modes too soft.", "A negative frequency is an imaginary one.", "Wavevectors q are in the reciprocal axes of the conventional cell.", "The values leave out spin–orbit coupling.", "The remaining notes are on the crystal's structure and ground state.", "Without a U, the gap in r²SCAN+rVV10 of a compound with moments on an open d shell can be several times too narrow.", "With spin–orbit coupling a gap in r²SCAN+rVV10 is usually too narrow, so it needn't be nearer the real one than the gap without.", "r²SCAN+rVV10 can choose the wrong magnetic order, or give one to a crystal that really has none."], "caution": "Some of these results are doubtful; see the notes after them.", "structure": {"cell": {"a": 5.908, "b": 5.921, "c": 5.088}, "sites": [["Au", "4a", 0, 0, 0], ["F", "8e", 0.25, 0.1308, 0.25]], "relaxed_in": "r²SCAN+rVV10", "starting_structure": "a calculated one from the Alexandria database"}, "values": {"has_imaginary_modes": false, "highest_frequency_cm-1": 510, "optical_frequencies_at_gamma_cm-1": [74, 80, 113, 133, 164, 172, 175, 213, 227, 262, 281, 298, 377, 469, 470], "highest_longitudinal_frequency_at_gamma_cm-1": 510, "frequencies_at_zone_boundary_cm-1": {"q = (1, 0, 0)": [36, 40, 50, 70, 74, 123, 129, 148, 177, 189, 196, 269, 272, 283, 307, 376, 475, 477], "q = (0, 0, 1/2)": [43, 43, 57, 57, 84, 84, 146, 146, 174, 174, 242, 242, 250, 250, 387, 387, 455, 455], "q = (1/2, 1/2, 0)": [54, 54, 66, 66, 98, 98, 136, 136, 174, 174, 250, 250, 260, 260, 377, 377, 454, 454], "q = (1/2, 1/2, 1/2)": [54, 54, 62, 62, 117, 117, 118, 118, 190, 190, 213, 213, 286, 286, 354, 354, 472, 472], "q = (1, 0, 1/2)": [70, 70, 71, 71, 74, 74, 146, 146, 177, 177, 229, 229, 283, 283, 384, 384, 455, 455]}, "dispersion_cm-1": {"(ζ, 0, 0)": {"ζ = 0": [0, 0, 0, 74, 80, 113, 133, 164, 172, 177, 213, 227, 262, 281, 298, 377, 470, 510], "ζ = 1/4*": [4, 31, 46, 72, 98, 109, 122, 161, 171, 172, 223, 242, 251, 278, 333, 395, 448, 493], "ζ = 1/2*": [21, 52, 79, 81, 89, 95, 131, 146, 162, 183, 231, 242, 271, 273, 391, 398, 432, 448], "ζ = 3/4*": [46, 55, 61, 64, 76, 114, 119, 152, 176, 193, 200, 259, 271, 295, 322, 400, 455, 464], "ζ = 1": [36, 40, 50, 70, 74, 123, 129, 148, 177, 189, 196, 269, 272, 283, 307, 376, 475, 477]}, "(0, ζ, 0)": {"ζ = 0": [0, 0, 0, 74, 80, 125, 133, 164, 172, 175, 213, 227, 281, 298, 305, 377, 469, 470], "ζ = 1/4*": [-17, 27, 34, 73, 76, 124, 132, 161, 177, 178, 220, 223, 278, 282, 306, 386, 464, 478], "ζ = 1/2*": [-14, 40, 58, 66, 72, 123, 130, 155, 183, 186, 208, 239, 263, 272, 309, 396, 459, 487], "ζ = 3/4*": [34, 36, 53, 68, 73, 123, 129, 150, 187, 188, 193, 261, 269, 271, 309, 385, 470, 481], "ζ = 1": [36, 40, 50, 70, 74, 123, 129, 148, 177, 189, 196, 269, 272, 283, 307, 376, 475, 477]}, "(0, 0, ζ)": {"ζ = 0": [0, 0, 0, 74, 80, 113, 133, 164, 175, 180, 213, 227, 262, 281, 298, 377, 469, 505], "ζ = 1/8*": [10, 10, 24, 71, 80, 111, 133, 166, 173, 179, 216, 230, 260, 272, 311, 385, 463, 502], "ζ = 1/4*": [21, 23, 45, 65, 78, 106, 134, 166, 169, 178, 224, 236, 255, 262, 332, 404, 444, 492], "ζ = 3/8*": [32, 40, 52, 68, 70, 96, 138, 156, 172, 176, 233, 244, 249, 255, 358, 417, 429, 476], "ζ = 1/2": [43, 43, 57, 57, 84, 84, 146, 146, 174, 174, 242, 242, 250, 250, 387, 387, 455, 455]}}, "density_of_states": {"bin_width_cm-1": 40, "percent_of_modes": [4, 19, 11, 9, 12, 8, 10, 5, 3, 3, 4, 9, 1]}, "mean_frequency_cm-1": 206, "mean_frequency_by_element_cm-1": {"Au": 109, "F": 255}, "debye_temperature_of_the_mean_frequency_K": 395, "widest_gap_cm-1": 0, "zero_point_energy_meV_per_atom": 38.3, "vibrational_free_energy_meV_per_atom": {"50 K": 37, "100 K": 33, "200 K": 13, "298 K": -16, "600 K": -147, "1000 K": -380}, "vibrational_entropy_J_per_K_mol_atoms": {"50 K": 5.1, "100 K": 12.5, "200 K": 24.4, "298 K": 32.9, "600 K": 49.4, "1000 K": 61.9}, "isochoric_heat_capacity_J_per_K_mol_atoms": {"50 K": 7.6, "100 K": 13.9, "200 K": 20.1, "298 K": 22.4, "600 K": 24.2, "1000 K": 24.7}, "isochoric_specific_heat_at_298_K_J_per_g_K": 0.286, "mean_on_site_force_constant_N_per_m": {"Au": 244, "F": 90}, "rms_displacement_along_one_axis_at_298_K_Å": null, "rms_displacement_along_one_axis_at_0_K_Å": null, "rms_displacement_by_axis_at_298_K_Å": null}, "ground_state": {"method": "r²SCAN+rVV10", "program": "dft", "energy_above_hull_meV_per_atom": 71, "magnetic_order": "antiferromagnetic"}, "notes_on_the_results": {"notes": ["No mode is imaginary at the wavevectors that were calculated. Between them the interpolation dips to 20i cm⁻¹ in a few modes, which is probably its own error. Calculated directly at q = (0, 2/5, 0), where it gave 20i, the lowest mode is 21 cm⁻¹.", "The zone's boundary is listed only where a wave doubles the cell. The softest mode there has 100% of its kinetic energy on F. F moves furthest.", "The spectrum has no gap wider than 6 cm⁻¹.", "The displacements are unsettled and may be far off, and the sums at 50 to 200 K are less sure than the rest, since they rest on the longest waves, which the interpolation makes too soft.", "The forces are those of its calculated antiferromagnetic order at 0 K.", "The remaining notes are on the crystal's structure and ground state.", "The crystal's relaxation began in space group P2_1/c with 6 atoms in the primitive cell, and ended within 0.03 Å of the higher symmetry of space group Cmce."]}, "run_times": {"this_property": ["r²SCAN+rVV10 single point, 34 runs (spin-polarised): from 8 s (6 atoms, 576 k-points) to 2.1 min (30 atoms, 120 k-points) on 16 vCPUs, summing to 16 min.", "PBEsol+U single point, 5 runs (6 atoms, spin-polarised): from 4 s (96 k-points) to 40 s (480 k-points) on 4 vCPUs (Intel Xeon), summing to 71 s.", "PBEsol+U search for the lowest filling of the orbitals, 2 runs (6 atoms, 32 k-points, spin-polarised, light settings): 5 to 6 s each on 4 vCPUs (Intel Xeon).", "PBEsol+U relaxation (6 atoms, 192 k-points, spin-polarised, 7 steps): 34 s on 4 vCPUs (Intel Xeon).", "PBEsol+U relaxation (6 atoms, 392 k-points, spin-polarised, 2 steps): 6 s on 16 vCPUs (AMD EPYC).", "PBEsol+U single point with band energies (6 atoms, 392 k-points, bands at 349 k-points, spin-polarised): 9 s on 16 vCPUs (AMD EPYC).", "PBEsol+U single point with band energies, 2 runs (6 atoms, 392 k-points, spin-polarised): 27 s (bands at 15 k-points) and 29 s (bands at 57 k-points) on 4 vCPUs (Intel Xeon).", "PBEsol+U DFPT permittivity and Born charges with their ground state (6 atoms, 240 k-points, further k-points of its own for the field's response, spin-polarised): 23 s on 16 vCPUs (AMD EPYC).", "phonopy, phonon spectrum and thermal properties from given force constants (6 atoms): 2 s on 4 vCPUs (Intel Xeon).", "phonopy, phonon density of states from given force constants (6 atoms): 2 s on 4 vCPUs (Intel Xeon).", "phonopy, phonon dispersion from given force constants (6 atoms): 2 s on 4 vCPUs (Intel Xeon).", "Together these used 4.7 vCPU-hours."]}}